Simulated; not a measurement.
{"formula": "InGaPaCl6", "space_group": "P-31c", "property": "refractive index and optical absorption", "method": {"name": "r²SCAN+rVV10 by independent particles, moved to HSE06's gap, without excitons, local fields, phonons or spin–orbit coupling", "program": "dft", "known_error": "We have no test on magnets, and in our tests on 54 other crystals with direct gaps over 1.2 eV, it missed the refractive index measured below the gap by 3% on average."}, "notes": ["Spin–orbit coupling, which is left out, splits a partly filled f shell, and may change the gap and this spectrum markedly.", "The onsets share the error of HSE06's gap. We have no test on such magnets, and in our tests on four magnetic dioxides of actinides HSE06 missed the measured gap by 0.3 eV on average.", "The remaining notes are on the crystal's structure and ground state.", "Few compounds of Pa have been made, so a missing competing phase is likelier than usual.", "A partly filled 5f shell has several states in r²SCAN, and a calculation can end in one that is up to 0.1 eV per atom above the lowest, with another gap and another ranking of the magnetic orders.", "r²SCAN puts the filled 5f levels of protactinium too high and the empty ones too low, so the real gap may be much wider than r²SCAN's, as it was by 1.5 to 2 eV in our tests of three dioxides.", "With spin–orbit coupling a gap in r²SCAN+rVV10 is usually too narrow, so it needn't be nearer the real one than the gap without.", "r²SCAN+rVV10 can choose the wrong magnetic order, or give one to a crystal that really has none."], "caution": "Some of these results are doubtful; see the notes after them.", "values": {"refractive_index_at_long_wavelengths": 1.81, "electronic_permittivity": 3.27, "refractive_index_at_589_nm": 1.85, "refractive_index_at_589_nm_by_polarisation": {"across c": 1.87, "along c": 1.81}, "birefringence_at_long_wavelengths": 0.053, "birefringence_at_589_nm": 0.057, "abbe_number": 30, "onset_of_direct_absorption_at_1_per_μm_eV": 4.66, "onset_above_band_gap_eV": 1.29, "onset_of_direct_absorption_at_10_per_μm_eV": 5.24, "direct_absorption_at_589_nm_per_μm": 0, "efficiency_of_an_ideal_solar_cell_0.5_μm_thick_by_direct_absorption_percent": 0.3}, "structure": {"cell": {"a": 7.465, "c": 12.131}, "sites": [["In", "2b", 0, 0, 0], ["Ga", "2c", "1/3", "2/3", 0.25], ["Pa", "2d", "2/3", "1/3", 0.25], ["Cl", "12i", 0.0319, 0.3796, 0.6275]], "relaxed_in": "r²SCAN+rVV10", "starting_structure": "a calculated one from the Alexandria database"}, "ground_state": {"method": "r²SCAN+rVV10", "program": "dft", "energy_above_hull_meV_per_atom": 77, "magnetic_order": "ferromagnetic", "kind_of_order_is_decided_in_this_method": false}, "notes_on_the_results": {"notes": ["Every transition is moved up by 2.08 eV, which makes the least direct gap 3.38 eV, as in HSE06. That is also its band gap, to within 0.02 eV.", "The transition across r²SCAN+rVV10's least direct gap, at M, is forbidden or nearly so: its Kane energy 2|p|²/m is under 0.01 eV. The first transition at that point whose mean Kane energy is 1 eV or more lies 2.85 eV higher.", "Direct absorption that is under 1 per μm, but can still matter in a thick piece, begins at the least direct gap of 3.38 eV.", "The polarisations' onsets lie close together: their spread, from where one reaches 1 per μm to where all do, is 0.04 eV.", "Up to 10 eV, the mean ε₂, smoothed by 0.1 eV, has peaks of 1.2 at 5.5 eV, 5.6 at 7.1 eV and 5.8 at 8.7 eV.", "The shift exceeds the gap that it corrects, so the strength of the absorption near the edge is uncertain. Where that absorption is strong, the index is uncertain too, even at long wavelengths. In a magnet one shift for all transitions is crude, and those within an ion's own shell, which colour many such crystals, are missing. With Pa, spin–orbit coupling could lower the edge by anything from almost nothing to about 1.2 eV, and no value from this spectrum is corrected for that. If p, d or f levels of Pa form a band edge, spin–orbit coupling mixes them, which can brighten a weak or forbidden transition, though not one that parity forbids. r²SCAN+rVV10 misplaces the f levels of Pa, so the transitions from or to them are unreliable.", "The remaining notes are on the crystal's structure and ground state.", "The ground state's moments on protactinium are the spins alone, without the orbital moments that spin–orbit coupling brings. The real moments on protactinium, and their order, may be quite different, or they may vanish.", "The magnetic order is undecided, since the lowest states are too close to rank with confidence. The spins lie 7.4 Å or more apart and hardly couple, so they would be paramagnetic at all but the lowest temperatures."]}, "run_times": {"this_property": ["HSE06 single point with band energies (18 atoms, 18 k-points, bands at 2 k-points, spin-polarised): 4.8 min on 16 vCPUs (Intel Xeon).", "HSE06 single point with band energies (18 atoms, 18 k-points, bands at 2 k-points, spin-polarised): 2.4 min on 32 vCPUs (Intel Xeon).", "PBEsol+U single point, 2 runs (18 atoms, 2×2×2 k-mesh, spin-polarised): 29 to 30 s each on 4 vCPUs (Intel Xeon).", "PBEsol+U search for the lowest filling of the orbitals (18 atoms, 2×2×2 k-mesh, spin-polarised, light settings): 23 s on 4 vCPUs (Intel Xeon).", "r²SCAN+rVV10 single point with independent-particle optics, 2 runs (18 atoms, 75 k-points, spin-polarised): 24 s (1 k-point for the optics, 54 empty bands) and 12 min (125 empty bands, k·p interpolation between the k-points) on 16 vCPUs.", "Together these used 6.0 vCPU-hours."]}}